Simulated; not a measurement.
{"material": "amorphous Hf₇₁Si₂₃La₆ oxide", "family": "amorphous high-κ oxides", "design": {"base": "Hf", "second": "Si", "second_percent": 23, "third": "La", "third_percent": 6, "fourth": null, "fourth_percent": 0, "nitrogen": 0}, "nominal_atomic_percent": {"Hf": 23.91, "La": 2.02, "O": 66.33, "Si": 7.74}, "method": "The learned potential PET-MAD-S 1.6 cooled 6 melts of about 100 atoms (starting temperature 4000 to 4500 K) at 88 to 99 K/ps, with its pressure corrected to DFT's, to 45% of their starting temperature, and then to 300 K in a few ps. r²SCAN+rVV10 then relaxed each glass's atoms and volume at 0 K. Springs kept the hot anions from pairing. So fast a quench leaves more disorder than a real glass has, and the composition may really crystallise or unmix. VASP then calculated the cells in r²SCAN+rVV10 at one k-point, without spin. A cell counts as relaxed if no force is over 0.15 eV/Å. A learned potential proposes how the ions follow a strain or a field, and directions in which it slides are pinned. That can leave one cell's modulus a fifth too high. The moduli are Voigt's averages, an upper bound. Neighbours are counted within 1.32 times the cation's usual distance to its three nearest anions, and their means are over the cations. The mean bond length averages each kind of bond's median. The formation energy is from the elements' crystals and molecules, whose runs had their own cutoff and k-meshes, with no correction. The electrons' responses are plain r²SCAN's. The spectrum is of independent electrons on a finer mesh, with the empty bands raised by HSE06's shift. Tauc's line is fitted where α is 30,000 to 200,000 per cm, and no gap is given where it ends well below the cells' lowest transitions. The index is at 633 nm, from ε∞ in a finite field, with that spectrum's dispersion.", "check_against_measurements": {"summary": "Against measurements on dense films and bulk glasses of oxides and oxynitrides, this method's mean error, and its root-mean-square error in a change, were: density 1% low and 5% (45 cases); Young's modulus 18% low and 21% (29 cases); index 1% high and 3% (34 cases); dielectric constant κ 3% low and 37% (76 cases); Tauc gap 13% low and 23% (31 cases, and 1 with no value). Over amorphous materials of all sorts, they were 1% high and 2% for 50 bond lengths, and 1% high and 13% for 53 coordination numbers. No formation energy or thermal conductivity was compared.", "properties": {"density": {"bar": "met", "least_change_taken_as_resolved": "12%"}, "Young's modulus": {"bar": "missed, with an error in a change of 21% (23% among films), against a bar of 11% and 64% for predicting no change", "least_change_taken_as_resolved": "26%"}, "refractive index": {"bar": "missed, with an error in a change of 4.1% among films, against a bar of 3.5% and 19% for predicting no change", "least_change_taken_as_resolved": "7%"}, "dielectric constant κ": {"bar": "missed, with an error in a change of 37% (45% among films), against a bar of 15% and 90% for predicting no change", "least_change_taken_as_resolved": "57%"}, "Tauc gap": {"bar": "missed, with an error in a change of 23%, against a bar of 9% and 39% for predicting no change", "least_change_taken_as_resolved": "26%"}, "mean bond length": {"bar": "missed, with an error in a change of 2.7% among films, against a bar of 2% and 22% for predicting no change", "least_change_taken_as_resolved": "4%"}, "mean coordination number": {"bar": "missed, with an error in a change of 13% (15% among films), against a bar of 10% and 69% for predicting no change", "least_change_taken_as_resolved": "17%"}}}, "density_g_per_cm3": {"mean": 7.602, "standard_error": 0.093, "cells": 6}, "youngs_modulus_gpa": {"mean": 113.113, "standard_error": 10.06, "cells": 6}, "refractive_index": {"mean": 1.961, "standard_error": 0.017, "cells": 4}, "static_dielectric_constant": {"mean": 15.629, "standard_error": 1.267, "cells": 4}, "tauc_gap_ev": {"mean": 5.689, "standard_error": 0.072, "cells": 4}, "mean_coordination": {"mean": 5.828, "standard_error": 0.045, "cells": 6}, "mean_bond_length_angstrom": {"mean": 2.064, "standard_error": 0.003, "cells": 6}, "formation_energy_ev_per_atom": {"mean": -3.534, "standard_error": 0.008, "cells": 6}, "reuss_lower_bound_on_youngs_modulus_gpa": 85.456, "neighbours": {"Hf": {"O": {"number": 6.257, "median_distance_angstrom": 2.104}}, "La": {"O": {"number": 7.5, "median_distance_angstrom": 2.574}}, "O": {"Hf": {"number": 2.252, "median_distance_angstrom": 2.104}, "La": {"number": 0.225, "median_distance_angstrom": 2.574}, "Si": {"number": 0.48, "median_distance_angstrom": 1.636}}, "Si": {"O": {"number": 4.085, "median_distance_angstrom": 1.636}}}, "spectrum": {"note": "Near and below the gap it includes the defect states that so fast a quench leaves.", "photon_energy_ev": [4.7, 5.2, 5.7, 6.2, 6.7, 7.2, 7.7, 8.2, 8.7], "epsilon_2": [0.0, 0.0, 0.031, 0.338, 1.182, 2.376, 3.461, 4.123, 4.379]}, "notes_on_the_results": {"remarks": ["HSE06's highest filled and lowest empty levels at Γ, which may be a defect's, lie 5.38, 5.40, 5.52, 5.85 eV apart in the cells. It puts the six levels on each side of the gap 1.16 eV further apart, on average, than r²SCAN does.", "Tauc's line is fitted to the cells' mean r²SCAN spectrum of independent electrons, raised by that much, where α is 30,000 to 200,000 cm⁻¹. α first reaches 10,000 cm⁻¹ at 5.90 eV and 100,000 cm⁻¹ at 6.50 eV.", "The cells' own indices are 1.956, 1.930, 2.008, 1.949, and those cells' mean density is 7.630 g/cm³."]}, "run_times": ["melt and quench on the learned potential PET-MAD-S 1.6 (with VASP's single points, to correct its pressure), 6 runs (98 to 101 atoms): 6,379 to 7,712 s each on 4 vCPUs (AMD EPYC).", "r²SCAN+rVV10 relaxation in VASP, 6 runs (98 to 101 atoms): 505 to 2,772 s each on 16 vCPUs (AMD EPYC, Intel Xeon).", "r²SCAN response to a field in VASP, 4 runs (98 to 101 atoms): 1,038 to 2,305 s each on 16 vCPUs (AMD EPYC, Intel Xeon).", "r²SCAN+rVV10 force constants in VASP, 4 runs (98 to 101 atoms): 791 to 1,494 s each on 16 vCPUs (AMD EPYC).", "r²SCAN+rVV10 elastic constants in VASP, 6 runs (98 to 101 atoms): 761 to 1,760 s each on 16 vCPUs (AMD EPYC, Intel Xeon).", "HSE06 levels in VASP, 4 runs (98 to 101 atoms): 190 to 408 s each on 16 vCPUs (AMD EPYC, Intel Xeon).", "r²SCAN optical spectrum in VASP, 4 runs (98 to 101 atoms): 795 to 1,044 s each on 16 vCPUs (AMD EPYC, Intel Xeon)."]}